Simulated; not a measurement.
{"material": "amorphous Ge₂₂S₇₈", "nominal_atomic_percent": {"Ge": 22.0, "S": 78.0}, "how_its_cells_were_made": "A learned potential (a NEP) cooled 6 melts of about 100 atoms (starting temperature 1200 K) at 0.7 K/ps, under 0.3 GPa, and another, PET-MAD, annealed them. VASP, in r²SCAN+rVV10 without spin, then relaxed each glass's atoms and volume at 0 K. The melts were cooled under a load, which was chosen to bring six trial glasses near their measured densities. So fast a quench leaves more disorder than a real glass has, and the composition may really crystallise or unmix.", "cell": "Number 6 of 6. One cell's values scatter about the glass's.", "atoms_in_the_cell": {"Ge": 22, "S": 78}, "structure": {"method": "A learned potential's quench, last relaxed in r²SCAN+rVV10 by our DFT code.", "cubic_cell_side_angstrom": 13.993, "positions_angstrom": {"Ge": [[9.88, 0.83, 0.55], [1.47, 13.2, 5.22], [7.44, 4.77, 7.21], [10.26, 9.19, 6.48], [4.43, 10.91, 13.65], [9.22, 12.25, 6.52], [6.7, 6.08, 9.63], [4.54, 13.2, 10.93], [11.12, 11.7, 0.85], [10.36, 6.31, 4.04], [13.09, 6.69, 9.62], [13.22, 1.48, 1.63], [3.69, 2.11, 12.68], [13.45, 5.96, 2.57], [4.55, 6.56, 7.12], [1.54, 3.86, 0.66], [4.64, 12.5, 2.75], [11.74, 8.4, 1.39], [11.98, 9.38, 9.48], [12.72, 3.61, 8.23], [7.98, 12.32, 1.76], [1.47, 5.17, 7.81]], "S": [[3.52, 0.07, 5.52], [1.83, 9.27, 12.29], [7.0, 0.64, 6.43], [0.37, 1.96, 3.53], [1.37, 11.06, 11.41], [13.48, 3.16, 0.16], [6.75, 7.72, 5.02], [1.87, 10.4, 6.81], [8.54, 4.96, 4.07], [7.95, 6.82, 7.94], [5.89, 2.03, 12.15], [5.32, 8.51, 6.26], [4.54, 6.58, 9.35], [2.55, 9.75, 0.17], [3.18, 10.22, 8.36], [13.38, 11.5, 11.76], [2.77, 0.36, 11.65], [8.7, 0.12, 5.35], [12.69, 6.56, 0.56], [2.73, 3.84, 11.62], [9.64, 1.68, 11.34], [9.91, 7.93, 2.6], [7.14, 3.89, 9.25], [4.3, 13.27, 8.69], [13.55, 7.8, 3.91], [10.61, 7.01, 6.15], [11.09, 2.21, 7.59], [4.86, 11.4, 8.03], [6.25, 9.79, 0.33], [0.85, 12.2, 7.12], [8.2, 12.59, 8.52], [10.39, 13.06, 13.26], [4.33, 12.94, 0.6], [13.68, 0.54, 4.88], [5.63, 6.7, 12.65], [7.35, 7.01, 11.55], [9.9, 9.45, 8.68], [5.77, 4.77, 13.33], [13.45, 9.31, 2.51], [11.96, 10.42, 5.69], [5.45, 4.76, 6.18], [3.42, 10.9, 3.66], [11.48, 12.18, 6.66], [12.48, 11.52, 9.93], [10.99, 9.72, 13.78], [2.3, 5.23, 13.08], [0.46, 2.56, 9.26], [1.5, 5.05, 2.55], [4.52, 6.79, 2.69], [11.66, 5.0, 9.61], [4.68, 11.04, 11.44], [3.03, 2.2, 0.83], [6.1, 8.02, 3.1], [8.93, 3.86, 5.77], [7.65, 11.2, 13.81], [13.85, 13.74, 0.37], [2.1, 3.03, 8.08], [11.68, 1.31, 10.75], [7.78, 0.62, 8.31], [6.35, 0.03, 11.95], [9.91, 11.73, 2.71], [8.48, 10.31, 5.71], [1.21, 6.04, 9.86], [11.13, 1.26, 2.35], [2.46, 6.52, 6.38], [6.68, 4.78, 1.18], [7.84, 0.55, 1.41], [13.58, 4.88, 6.64], [11.91, 4.74, 3.59], [4.09, 0.52, 3.6], [13.2, 8.24, 8.01], [5.21, 4.83, 2.58], [1.57, 11.8, 3.47], [13.23, 12.16, 1.52], [9.9, 2.59, 13.12], [12.31, 8.03, 11.23], [11.52, 0.62, 8.88], [6.61, 11.7, 3.38]]}}, "density": {"method": "The volume that VASP's r²SCAN+rVV10 gave after the learned potential's quench.", "known_error": "It was about 4% under the measured density in 32 chalcogenide glasses and films.", "g_per_cm3": 2.48}, "thermal_conductivity": {"method": "Calculated by the harmonic theory of Allen and Feldman, in r²SCAN+rVV10 without spin, by our plane-wave PAW DFT code. That relaxed the cell's atoms again at its volume, to 0.003 eV/Å, and found its force constants by perturbation theory, at 300 eV and Γ. They were interpolated to 4×4×4 wavevectors, with the long-ranged forces of the Born charges. A mode's diffusivity sums its couplings to the others by the heat flux, and we gave that sum's delta function a Gaussian's standard deviation of 0.64 meV, which is four spacings of the lower half of the modes. The modes have Bose–Einstein statistics, and the structure is frozen at every temperature. Anharmonicity, the long free paths of sound waves, any electrons' heat and a film's interfaces are left out.", "known_error": "It usually reads low, and it failed its check on changes. For about 35 chalcogenide glasses and films at room temperature, it gave a median of about 0.75 of the measured value, and 0.6 to 1.15 for eight in ten. Most bulk selenides read about 0.7, as did Ge₂Sb₂Te₅, the best-measured film, while one laboratory's films and two Te-rich glasses mostly read high. It followed the changes among bulk Ge–Ga–Se glasses, but among like tellurides it did worse than assuming none. Other temperatures are unchecked, and many such glasses soften or crystallise below 600 K.", "at_300_k_w_per_m_k": 0.166, "along_x_y_and_z_at_300_k_w_per_m_k": [0.178, 0.151, 0.169], "by_temperature_w_per_m_k": {"100 K": 0.134, "150 K": 0.15, "200 K": 0.158, "250 K": 0.163, "300 K": 0.166, "400 K": 0.169, "500 K": 0.171, "600 K": 0.172}}, "dielectric_response": {"method": "Perturbation theory in r²SCAN+rVV10 by our DFT code, on one shifted k-point, with the ions' part from the harmonic modes at Γ. One soft mode can dominate that part in a cell.", "known_error": "These weren't checked against measurements, and defect levels in a quenched cell's gap can inflate them. In 99 chalcogenide cells the electronic constant was a median 6% above that of a method in VASP, and the static one 9%.", "electronic_dielectric_constant": 4.46, "static_dielectric_constant": 5.5, "mean_born_charges_e": {"Ge": 2.39, "S": -0.67}}, "run_times": ["r²SCAN+rVV10 relaxation, perturbation theory with a field and Allen–Feldman sums in our DFT code (100 atoms): 538 s on 16 vCPUs (AMD EPYC)."]}